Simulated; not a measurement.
{"formula": "Sc4Ag3Sn", "space_group": "P4/mmm", "property": "Bader charges", "method": {"name": "r²SCAN, with Bader's analysis of the density", "program": "our DFT code", "known_error": "In our tests on over 100 crystals, our DFT code's and VASP's mean charges of an element differed by 0.01 e in the median, and by about 0.3 e at most, in perchlorates, where our DFT code's match a calculation with all the electrons."}, "notes": ["Sites are numbered by element in the order of the structure's list, and are given only where an element's atoms differ by 0.05 e or more.", "A Bader charge is not an oxidation state: in a salt it's usually smaller, and in an alloy it also counts how the atoms share the space.", "Our own script averages the atoms' charges, and gives any maximum of the density on a bond between two like atoms of a non-metal or metalloid to those atoms.", "Electrons between the atoms, as in an electride, count as an atom's unless the density has a maximum there.", "The values leave out spin–orbit coupling."], "values": {"mean_charges_e": {"Sc": 1.51, "Ag": -1.48, "Sn": -1.62}, "charges_of_unlike_sites_e": {"Ag1": -1.65, "Ag2": -1.3, "Ag3": -1.48}, "mean_basin_volumes_Å3": {"Sc": 12.3, "Ag": 27.6, "Sn": 32.8}}, "structure": {"cell": {"a": 4.876, "c": 6.936}, "sites": [["Sc", "4i", 0, 0.5, 0.241], ["Ag", "1a", 0, 0, 0], ["Ag", "1b", 0, 0, 0.5], ["Ag", "1c", 0.5, 0.5, 0], ["Sn", "1d", 0.5, 0.5, 0.5]], "relaxed_in": "r²SCAN", "starting_structure": "a calculated one from the Alexandria database"}, "ground_state": {"method": "r²SCAN", "program": "our DFT code", "energy_above_hull_meV_per_atom": 45, "magnetic_order": "none"}, "run_times": {"this_property": ["Our DFT code, r²SCAN single point with Bader charges (8 atoms, 490 k-points): 14 s on 4 vCPUs (AMD EPYC)."]}}